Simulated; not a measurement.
{"title": "AsH₃(g) → AsH₂* + H*, at the two atoms of one dimer (bare Ge and bare Ga) on Ge(001)-2×1", "sort": "dissociative adsorption", "process": "epitaxy on Ge from the vapour, or its doping, pretreatment or contamination", "equation": "AsH₃(g) → AsH₂* + H*", "surface": "Ge(001)-2×1: rows of dimers, eight to a cell. It is clean. The site is the two atoms of one dimer (Ge and Ga), which are bare. In the equation, * marks a group on the surface.", "molecules": ["arsine"], "series": [{"series": "dissociative adsorption, as the site's atoms change (reaction: AsH₃(g) → AsH₂* + H*; crystal: Ge; face: (001)-2×1; cover of the other sites: none; site: the two atoms of one dimer)", "what_changes": "the site's atoms", "here": "at the two atoms of one dimer (bare Ge and bare Ga)"}, {"series": "dissociative adsorption, as the reaction changes (crystal: Ge; face: (001)-2×1; cover of the other sites: none; at the two atoms of one dimer (bare Ge and bare Ga))", "what_changes": "the reaction", "here": "AsH₃(g) → AsH₂* + H*"}], "method": {"slab": "The slab has 7 atomic layers, and was built at the bulk's r²SCAN+rVV10 lattice constants. Its lowest two layers are held, as is the underside's ending of H. The top's reconstruction and cover were chosen, and weren't tested against others. For this record DFT relaxed all but the 64 held atoms of the slab's 144 (GaGe₁₁₁H₃₂), in a periodic cell of 16.00 by 16.00 Å at 90° (2.56 nm²) that is 25 Å high.", "dft": "Plane-wave PAW DFT in our DFT code, with a cutoff of 510 eV (around which the plane waves fade out), the single k-point (0.25, 0.25), Gaussian smearing of 0.02 eV and a dipole correction. Each gas is one molecule in a box, at the same cutoff. Structures were converged on r²SCAN+rVV10's own forces, to 0.03 eV/Å unless a doubt says otherwise, by our optimiser, in which a learned potential only chooses the next point. Each energy is then a single point with a search for lower electronic states, magnetic ones included. The values in HSE06-D3(BJ), rev-vdW-DF2 and RPBE are such single points on r²SCAN+rVV10's structures, and not those methods' own minima or saddles. RPBE has no dispersion term, so can put a state that dispersion binds, as it does a large adsorbed molecule, far too high.", "search": "Paths were searched with the potential PET-MAD (PET-MAD-S 1.6, learned from r²SCAN without spin), with D3(BJ) added. From 2 choices of reacting atoms it relaxed 325 poses with the bonds half made, tried to climb from 48 of them to saddles, and drove the bonds from 30 other starts, and found 61 paths, repeats included. The choices were of these sorts: AsH₂ goes to the Ge atom and H to the Ga atom; AsH₂ goes to the Ga atom and H to the Ge atom. Some of those tries were on this slab with its other bare atoms of group IV capped by H, since the potential can let them catch the fragments. A saddle from there was only a first guess on the bare slab. 5 of the lowest paths were then tried in DFT. The record gives one that runs downhill from the gas if there is one, and otherwise the lowest, preferring those without side reactions. Each saddle has a negative curvature in DFT, and was followed down on both sides. A lower path, or another reaction altogether, may exist. Any barrier between the gas and the path's start wasn't searched for in DFT.", "zero_point_terms": "They are harmonic, from the vibrations of 10 atoms at and around the reacting bonds, with all the others held. Each is for r²SCAN+rVV10's own states, and needn't suit a method whose value is between others. ", "warnings": "The optimiser's points go through the program's interface for dynamics, which can warn of a trajectory's energy whenever the search jumps to an unrelated structure. A real change of electronic state at a given structure shows against its single point, and is then listed as a doubt."}, "known_errors": ["This sort of step missed our check against measurements. Against 3 measured activation energies of hydrides' and HCl's sticking on Si(001) and Ge(001), with zero-point terms added and the lowest of our mechanisms for each, r²SCAN+rVV10 was off by 0.33 eV on average (98% of their mean size), and too low in each. On the same structures the error was 0.26 eV (77%) in HSE06-D3(BJ), 0.21 eV (62%) in rev-vdW-DF2, 0.19 eV (57%) in RPBE. An apparent activation energy of sticking is only a rough measure of the saddle's energy from the gas.", "In 94 random steps of this kind, a second search with two to four times the tries found a path more than 0.1 eV lower, or one with no barrier, in 6, where barriers averaged 1.0 eV. Six slower ones hadn't ended, and neither search can find a mechanism that wasn't among its routes.", "On our structures, mostly of non-metals, VASP's single points repeated 133 of r²SCAN+rVV10's barriers to 0.008 eV on average (1% of their mean size), and 159 reaction energies to 0.012 eV (1%). A finer k-mesh moved such values by under 0.01 eV on average (under 1%), and by 0.17 eV at most.", "Energies are electronic ones, extrapolated to no smearing, with no zero-point, thermal or entropy terms and no spin–orbit coupling. They hold for this slab and coverage, and the slab's size wasn't varied for this case."], "doubts": ["Some of these results are doubtful; see the notes after them."], "reacting_bonds": {"site_and_mechanism": "AsH₂ goes to the Ga atom and H to the Ge atom", "bonds_to_form": ["As145–Ga12", "H146–Ge11"], "bonds_to_break": ["As145–H146"]}, "outcome": "One saddle was found on the path.", "values": [{"quantity": "barrier", "definition": "The energy of the saddle less that of the adsorbed complex. The path itself starts 0.61 eV above the latter, and no barrier between those two was calculated.", "eV": {"r²SCAN+rVV10": 0.79, "HSE06-D3(BJ)": 0.86, "rev-vdW-DF2": 0.7, "RPBE": 0.57}, "agreement": "The slab's 3 methods with dispersion span 0.16 eV, or 20% of r²SCAN+rVV10's value.", "zero_point_term_to_add_eV": {"r²SCAN+rVV10": -0.11}}, {"quantity": "saddle's energy from the gas", "definition": "The energy of the saddle less that of the reactants apart. It's negative where the saddle lies below the gas's level.", "eV": {"r²SCAN+rVV10": 0.03, "HSE06-D3(BJ)": -0.03, "rev-vdW-DF2": 0.13, "RPBE": 0.38}, "agreement": "The slab's 3 methods with dispersion lie on both sides of zero, and span 0.16 eV.", "zero_point_term_to_add_eV": {"r²SCAN+rVV10": -0.05}}, {"quantity": "reverse barrier", "definition": "The energy of the saddle less that of the path's end.", "eV": {"r²SCAN+rVV10": 1.32, "HSE06-D3(BJ)": 1.32, "rev-vdW-DF2": 1.14, "RPBE": 1.08}, "agreement": "The slab's 3 methods with dispersion span 0.18 eV, or 14% of r²SCAN+rVV10's value.", "zero_point_term_to_add_eV": {"r²SCAN+rVV10": -0.08}}, {"quantity": "adsorption energy", "definition": "The energy of the adsorbed complex less that of the reactants apart. It's negative where the gas binds, before it reacts. Only places near the reacting sites were searched.", "eV": {"r²SCAN+rVV10": -0.76, "HSE06-D3(BJ)": -0.89, "rev-vdW-DF2": -0.57, "RPBE": -0.19}, "agreement": "The slab's 3 methods with dispersion agree on the sign, and span 0.32 eV, or 42% of r²SCAN+rVV10's value. RPBE, without dispersion, has the same sign as r²SCAN+rVV10.", "zero_point_term_to_add_eV": {"r²SCAN+rVV10": 0.06}}, {"quantity": "reaction energy", "definition": "The energy of the path's end less that of the reactants apart. It's negative where the step releases energy. The product is the minimum in which this path ends, and may not be the lowest.", "eV": {"r²SCAN+rVV10": -1.28, "HSE06-D3(BJ)": -1.35, "rev-vdW-DF2": -1.01, "RPBE": -0.7}, "agreement": "The slab's 3 methods with dispersion agree on the sign, and span 0.34 eV, or 27% of r²SCAN+rVV10's value. RPBE, without dispersion, has the same sign as r²SCAN+rVV10.", "zero_point_term_to_add_eV": {"r²SCAN+rVV10": 0.03}}], "rate_constants": {"about": "log₁₀ of rates in s⁻¹ over one saddle at one site, by harmonic transition-state theory. Each takes its method's energies, and r²SCAN+rVV10's quantum vibrations of the atoms that the zero-point terms cover, with those under 50 cm⁻¹ raised to that. The spread is that of the methods with dispersion. It isn't the whole error, since tunnelling, other paths, anharmonic motion and the other atoms' entropy are left out. None is given where a barrier is too low for the theory, or from a molecule that the method binds by under 3kT. They haven't been checked against measurements, and aren't rates of growth or etching.", "tables": [{"of": "From the gas over the saddle. It's for a free site and an ideal gas at 1 Torr, and holds while adsorbed molecules mostly desorb again. None is given where they would mostly fill the site.", "rates": [{"celsius": 300, "log10_per_second": {"r²SCAN+rVV10": 2.5, "HSE06-D3(BJ)": 3.0, "rev-vdW-DF2": 1.6, "RPBE": -0.6}, "spread_in_decades": 1.4}, {"celsius": 400, "log10_per_second": {"r²SCAN+rVV10": 2.6, "HSE06-D3(BJ)": 3.1, "rev-vdW-DF2": 1.8, "RPBE": -0.1}, "spread_in_decades": 1.3}, {"celsius": 500, "log10_per_second": {"r²SCAN+rVV10": 2.6, "HSE06-D3(BJ)": 3.1, "rev-vdW-DF2": 2.0, "RPBE": 0.4}, "spread_in_decades": 1.1}]}, {"of": "From the adsorbed complex over the saddle. The molecule can desorb instead, so this doesn't rank gases by how readily they react. ", "rates": [{"celsius": 300, "log10_per_second": {"r²SCAN+rVV10": 6.4, "HSE06-D3(BJ)": 5.9, "rev-vdW-DF2": 7.2, "RPBE": null}, "spread_in_decades": 1.3}, {"celsius": 400, "log10_per_second": {"r²SCAN+rVV10": 7.4, "HSE06-D3(BJ)": 6.9, "rev-vdW-DF2": 8.0, "RPBE": null}, "spread_in_decades": 1.1}, {"celsius": 500, "log10_per_second": {"r²SCAN+rVV10": 8.1, "HSE06-D3(BJ)": 7.7, "rev-vdW-DF2": 8.6, "RPBE": null}, "spread_in_decades": 0.9}]}, {"of": "Backwards from the path's end over the saddle.", "rates": [{"celsius": 300, "log10_per_second": {"r²SCAN+rVV10": 2.2, "HSE06-D3(BJ)": 2.2, "rev-vdW-DF2": 3.8, "RPBE": 4.3}, "spread_in_decades": 1.6}, {"celsius": 400, "log10_per_second": {"r²SCAN+rVV10": 3.9, "HSE06-D3(BJ)": 3.8, "rev-vdW-DF2": 5.2, "RPBE": 5.6}, "spread_in_decades": 1.4}, {"celsius": 500, "log10_per_second": {"r²SCAN+rVV10": 5.1, "HSE06-D3(BJ)": 5.1, "rev-vdW-DF2": 6.3, "RPBE": 6.7}, "spread_in_decades": 1.2}]}]}, "states": {"about": "All of these are r²SCAN+rVV10's, unless a key names another method. An atom's number is its place in the cell, and a bonded neighbour is any atom within about 1.3 times the sum of the covalent radii, which at a saddle can be a mere contact. Energies count from the surface before the step, with any arriving gas far away. An imaginary wavenumber is from DFT's curvature along a direction that the optimiser's model gave, so its size is a lower limit. Stiff vibrations are the harmonic ones above 1300 cm⁻¹, of the atoms around the reacting bonds alone. Bader's charges are left out where their basins were doubtful, and on a slab with covalent bonds between like atoms, where their signs can mislead. Löwdin's are on another scale, and are too positive by the electrons that their orbitals miss, as their mean shows. Atoms' moments are Hirshfeld's. A slab's gap and edges are those of the whole thin slab at its k-points, surface states and underside included, so they aren't the material's own. Those points omit Γ, so they can overstate even the slab's gap, and serve only to compare states. Where a molecule has no bound empty level, its LUMO is a state of its box. The dipole is the whole cell's, and is positive where its positive end is on top.", "in_order": [{"state": "the surface before the step", "is": "a minimum", "bonded_neighbours_Å": {"Ge11": "Ga12 2.46, Ge27 2.47, Ge23 2.47", "Ga12": "Ge28 2.43, Ge24 2.43, Ge11 2.46"}, "loewdin_charges_e": {"Ge11": -0.01, "Ga12": 0.13, "mean of all atoms": 0.03}, "moments_muB": {"cell": 1.0, "Ge11": 0.51}, "gap_eV": {"r²SCAN+rVV10": 0.59, "HSE06-D3(BJ)": 0.91}, "band_edges_from_the_vacuum_eV": {"r²SCAN+rVV10": {"highest_filled": -4.95, "lowest_empty": -4.36}, "HSE06-D3(BJ)": {"highest_filled": -5.02, "lowest_empty": -4.11}}, "dipole_e_Å": -0.05}, {"state": "the arriving gas", "is": "a molecule of AsH₃", "lengths_Å": {"As145–H146": 1.52}, "stiff_vibrations_per_cm": [2189, 2204, 2204], "bonded_neighbours_Å": {"As145": "H148 1.52, H147 1.52, H146 1.52", "H146": "As145 1.52"}, "loewdin_charges_e": {"As145": 0.09, "H146": 0.03, "mean of all atoms": 0.04}, "homo_lumo_gap_eV": {"r²SCAN+rVV10": 6.79, "HSE06-D3(BJ)": 6.85}}, {"state": "the adsorbed complex", "is": "a minimum off the path, the lowest that was found with the gas whole, which may lie at another site", "energy_eV": -0.76, "lengths_Å": {"As145–H146": 1.5, "As145–Ge9": 2.54, "As145–Ge21": 3.9}, "stiff_vibrations_per_cm": [2231, 2257, 2266], "bonded_neighbours_Å": {"Ge9": "Ge25 2.47, Ge21 2.47, Ge10 2.58, As145 2.54", "Ge21": "Ge37 2.45, Ge9 2.47, Ge40 2.48, Ge5 2.52", "As145": "H146 1.50, H148 1.50, H147 1.50, Ge9 2.54", "H146": "As145 1.50"}, "loewdin_charges_e": {"Ge9": 0.05, "Ge21": 0.0, "As145": 0.41, "H146": 0.06, "mean of all atoms": 0.03}, "moments_muB": {"cell": 1.0, "Ge11": 0.51}, "gap_eV": {"r²SCAN+rVV10": 0.63, "HSE06-D3(BJ)": 0.94}, "dipole_e_Å": 0.43, "other_bonds_since_the_reactants": "Ge9–As145 formed"}, {"state": "the path's start", "is": "a minimum", "energy_eV": -0.15, "lengths_Å": {"As145–Ga12": 5.25, "H146–Ge11": 2.49, "As145–H146": 1.54}}, {"state": "the saddle", "is": "a saddle", "energy_eV": 0.03, "lengths_Å": {"As145–Ga12": 4.14, "H146–Ge11": 1.59, "As145–H146": 2.21}, "angles_deg": {"H146–As145–Ga12": 53, "As145–H146–Ge11": 139}, "imaginary_wavenumber_per_cm": 48, "stiff_vibrations_per_cm": [1570, 2143, 2155], "bonded_neighbours_Å": {"Ge11": "H146 1.59, Ge23 2.46, Ge27 2.46, Ga12 2.46", "Ga12": "Ge28 2.43, Ge24 2.43, Ge11 2.46", "As145": "H147 1.52, H148 1.52", "H146": "Ge11 1.59"}, "loewdin_charges_e": {"Ge11": 0.05, "Ga12": 0.14, "As145": 0.07, "H146": -0.02, "mean of all atoms": 0.03}, "moments_muB": {"cell": 1.0, "As145": 0.71}, "gap_eV": {"r²SCAN+rVV10": 0.64, "HSE06-D3(BJ)": 1.03}, "dipole_e_Å": -0.1}, {"state": "the path's end", "is": "a minimum", "energy_eV": -1.28, "lengths_Å": {"As145–Ga12": 2.43, "H146–Ge11": 1.54, "As145–H146": 4.37}, "stiff_vibrations_per_cm": [2041, 2153, 2168], "bonded_neighbours_Å": {"Ge11": "H146 1.54, Ge27 2.45, Ge23 2.45, Ga12 2.50", "Ga12": "As145 2.43, Ge24 2.49, Ge11 2.50, Ge28 2.50", "As145": "H147 1.52, H148 1.52, Ga12 2.43", "H146": "Ge11 1.54"}, "loewdin_charges_e": {"Ge11": 0.05, "Ga12": 0.0, "As145": -0.02, "H146": -0.02, "mean of all atoms": 0.03}, "moments_muB": {"cell": 1.0, "Ge15": 0.46}, "gap_eV": {"r²SCAN+rVV10": 0.54, "HSE06-D3(BJ)": 0.83}, "dipole_e_Å": -0.21}]}, "structures": {"about": "Positions in Å of the reacting groups and the atoms that hold them, with the vacuum along +z. The slab is periodic in its plane, so two bonded atoms may be printed a cell apart. The minima and saddles are r²SCAN+rVV10's.", "the path's start": "Ge11 8.52 8.00 15.34; Ga12 10.95 8.00 15.00; Ge23 8.06 5.90 14.14; Ge24 11.98 5.97 14.14; Ge27 8.06 10.11 14.14; Ge28 11.98 10.03 14.14; As145 7.83 6.69 19.00; H146 7.73 7.24 17.57; H147 8.91 5.71 18.58; H148 8.85 7.74 19.37", "the saddle": "Ge11 8.53 8.00 15.30; Ga12 10.96 8.00 15.00; Ge23 8.07 5.89 14.13; Ge24 11.96 5.97 14.13; Ge27 8.06 10.12 14.14; Ge28 11.97 10.04 14.13; As145 9.28 7.37 18.73; H146 8.24 7.94 16.87; H147 9.85 6.24 17.89; H148 10.38 8.31 18.24", "the path's end": "Ge11 8.69 7.95 15.41; Ga12 11.18 8.00 15.59; Ge23 8.10 5.94 14.14; Ge24 11.91 6.10 14.15; Ge27 8.07 9.93 14.10; Ge28 11.94 9.87 14.12; As145 12.16 8.28 17.80; H146 7.93 8.00 16.74; H147 11.94 6.82 18.16; H148 13.56 7.98 17.28"}, "notes_on_the_results": {"doubts": ["In the adsorbed complex the molecule is bonded to Ge9, outside the named site. So a value that counts from or to that complex isn't this site's own.", "The path's start lies 0.61 eV above the adsorbed complex. No path up to it was converged, so a higher saddle may lie there. Or a much easier way may start from that complex."]}, "run_times": ["relaxations with the learned potential PET-MAD and D3(BJ) (144 atoms): 150 s on 8 vCPUs (AMD EPYC).", "r²SCAN+rVV10 relaxation in our DFT code, with the learned potential PET-MAD choosing the steps (144 atoms): 513 s on 16 vCPUs (AMD EPYC).", "r²SCAN+rVV10 single point in our DFT code, with a search for lower electronic states, 10 runs (144 to 148 atoms): 344 to 2,132 s each on 16 vCPUs (AMD EPYC, Intel Xeon, Intel Xeon 6975P-C).", "a run of our DFT code that needed more memory, 11 runs (144 to 148 atoms): 329 to 1,189 s each on 16 vCPUs (AMD EPYC, Intel Xeon).", "r²SCAN+rVV10 relaxation in our DFT code, with the learned potential PET-MAD choosing the steps, 6 runs (144 to 148 atoms): 369 to 666 s each on 32 vCPUs (AMD EPYC, Intel Xeon).", "search for the step's paths with the learned potential PET-MAD and D3(BJ), 3 runs (148 to 162 atoms): 2,637 to 3,839 s each on 16 vCPUs (AMD EPYC).", "r²SCAN+rVV10 relaxation of a molecule in our DFT code, with the learned potential PET-MAD choosing the steps (4 atoms): 14 s on 8 vCPUs (AMD EPYC).", "r²SCAN+rVV10 single point of a molecule in our DFT code, with a search for lower electronic states (4 atoms): 15 s on 8 vCPUs (AMD EPYC).", "r²SCAN+rVV10 search for saddles and their ends in our DFT code, with the learned potential PET-MAD choosing the steps (148 atoms): 5,409 s on 32 vCPUs (AMD EPYC).", "rev-vdW-DF2 single point of a molecule in our DFT code, with a search for lower electronic states (4 atoms): 11 s on 8 vCPUs (AMD EPYC).", "RPBE single point of a molecule in our DFT code, with a search for lower electronic states (4 atoms): 7 s on 8 vCPUs (AMD EPYC).", "HSE06-D3(BJ) single point of a molecule in our DFT code, with a search for lower electronic states (4 atoms): 12 s on 8 vCPUs (AMD EPYC).", "rev-vdW-DF2 single point in our DFT code, with a search for lower electronic states (144 atoms): 382 s on 16 vCPUs (AMD EPYC).", "RPBE single point in our DFT code, with a search for lower electronic states (144 atoms): 308 s on 16 vCPUs (AMD EPYC).", "HSE06-D3(BJ) single point in our DFT code, with a search for lower electronic states (144 atoms): 40 s on one H100.", "rev-vdW-DF2 single points on 3 structures in our DFT code, with a search for lower electronic states (148 atoms): 709 s on 16 vCPUs (AMD EPYC).", "RPBE single points on 3 structures in our DFT code, with a search for lower electronic states (148 atoms): 1,595 s on 16 vCPUs (AMD EPYC).", "HSE06-D3(BJ) single points on 3 structures in our DFT code, with a search for lower electronic states (148 atoms): 8,951 s on 32 vCPUs (Intel Xeon).", "r²SCAN+rVV10 force constants by finite differences in our DFT code, 4 runs (144 to 148 atoms): 1,102 to 5,759 s each on 32 vCPUs (AMD EPYC, AMD EPYC 9755, Intel Xeon).", "r²SCAN+rVV10 force constants by finite differences in our DFT code (4 atoms): 38 s on 8 vCPUs (AMD EPYC)."]}